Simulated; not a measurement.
{"formula": "BaCuMgF7", "space_group": "P2_1/c", "property": "altermagnetism and spin splitting", "method": {"name": "r²SCAN", "program": "dft", "known_error": "Its classing of a given order agreed with a second analysis for all 137 antiferromagnets in our tests, so it is as sure as the calculated order and structure."}, "notes": ["The remaining notes are on the crystal's structure and ground state.", "r²SCAN can choose the wrong magnetic order, or give one to a crystal that really has none."], "caution": "The crystal's structure or ground state is in some doubt; see the notes after the results.", "structure": {"cell": {"a": 5.483, "b": 9.752, "c": 9.509, "beta": 93.07}, "sites": [["Ba", "4e", 0.2385, 0.1804, -0.0005], ["Cu", "4e", 0.3052, 0.6147, 0.1869], ["Mg", "4e", 0.1976, 0.6041, 0.8108], ["F", "4e", 0.0285, 0.7124, 0.2496], ["F", "4e", 0.1199, 0.5423, 0.6256], ["F", "4e", 0.131, 0.0451, 0.6316], ["F", "4e", 0.2411, 0.6905, 0.0024], ["F", "4e", 0.3818, 0.5454, 0.3649], ["F", "4e", 0.3935, 0.0529, 0.3747], ["F", "4e", 0.4764, 0.7216, 0.7467]], "relaxed_in": "r²SCAN", "starting_structure": "a calculated one from the Materials Project"}, "values": {"is_altermagnet": false, "largest_spin_moment_within_a_sphere_μB": 1.22, "best_other_order_less_best_altermagnet_meV_per_magnetic_atom": -1.0}, "ground_state": {"method": "r²SCAN", "program": "dft", "energy_above_hull_meV_per_atom": 0, "magnetic_order": "antiferromagnetic"}, "notes_on_the_results": {"notes": ["In the calculated order, spins are opposed in all of the Cu–Cu pairs at 4.80 Å and in all at 5.25 Å. The real crystal's pattern can be another.", "It isn't an altermagnet, since an inversion takes one spin's atoms to the other's, which makes the two spins' bands the same at every k-point. Of the orders that were searched, the best altermagnet lies 1 meV per Cu higher. That compares the best order of each sort on the structure and k-points of the search's rougher runs, and so leaves out what each gains by relaxing.", "The remaining notes are on the crystal's structure and ground state.", "Without a U, the gap in r²SCAN of a compound with moments on an open d shell can be several times too narrow."]}}